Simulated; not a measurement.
{"formula": "NbRuIrPt", "space_group": "Pmmm", "property": "Bader charges", "method": {"name": "r²SCAN, with Bader's analysis of the density", "program": "our DFT code", "known_error": "In our tests on over 100 crystals, our DFT code's and VASP's mean charges of an element differed by 0.01 e in the median, and by about 0.3 e at most, in perchlorates, where our DFT code's match a calculation with all the electrons."}, "notes": ["A Bader charge is not an oxidation state: in a salt it's usually smaller, and in an alloy it also counts how the atoms share the space.", "Our own script averages the atoms' charges, and gives any maximum of the density on a bond between two like atoms of a non-metal or metalloid to those atoms.", "Electrons between the atoms, as in an electride, count as an atom's unless the density has a maximum there.", "The values leave out spin–orbit coupling."], "structure": {"cell": {"a": 3.828, "b": 3.909, "c": 3.977}, "sites": [["Nb", "1a", 0, 0, 0], ["Ru", "1f", 0.5, 0.5, 0], ["Ir", "1d", 0.5, 0, 0.5], ["Pt", "1g", 0, 0.5, 0.5]], "relaxed_in": "r²SCAN", "starting_structure": "a calculated one from the Alexandria database"}, "values": {"mean_charges_e": {"Nb": 1.59, "Ru": -0.13, "Ir": -0.66, "Pt": -0.8}, "mean_basin_volumes_Å3": {"Nb": 11.4, "Ru": 14.5, "Ir": 16.8, "Pt": 16.9}}, "ground_state": {"method": "r²SCAN", "program": "our DFT code", "energy_above_hull_meV_per_atom": 5, "magnetic_order": "none"}, "run_times": {"this_property": ["Our DFT code, r²SCAN single point with Bader charges (4 atoms, 3,456 k-points): 36 s on 4 vCPUs (AMD EPYC)."]}}